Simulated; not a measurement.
{"formula": "CsO2", "space_group": "C2/m", "property": "shifts of the vibrations at Γ with pressure", "method": {"name": "harmonic modes at Γ, from force constants by displacements in r²SCAN, in cells with 1% less and more volume, with the shape and atoms relaxed, in the same magnetic order", "program": "The DFT code, with our own scripts for the modes and their slopes", "known_error": "We haven't tested a magnet's slopes against measurement, but in 14 insulators without moments, half of 62 measured slopes, all under 10 cm⁻¹ per GPa, were met within 0.4."}, "notes": ["A Grüneisen parameter is −d ln ν/d ln V, and a slope is that times the frequency over the bulk modulus, both at zero pressure and 0 K.", "In our tests, two codes' Grüneisen parameters differed by up to 0.15 for lines above 170 cm⁻¹, and mostly by up to 0.4 for those from 90 to 150, and none under 90 was compared. For a line near 90 cm⁻¹ that pressure softens fast, they were −5.9 and −4.4.", "Polar modes are taken at their transverse frequencies.", "The cell's angles change too, so the axes' changes needn't add up to the volume's.", "Wavevectors q are in the reciprocal axes of the conventional cell.", "The remaining notes are on the crystal's structure and ground state.", "Where the moments lie on non-metals, the gap in r²SCAN can be far narrower than a hybrid functional's.", "r²SCAN can choose the wrong magnetic order, or give one to a crystal that really has none."], "caution": "Some of these results are doubtful; see the notes after them.", "structure": {"cell": {"a": 8.625, "b": 4.154, "c": 4.614, "beta": 121.38}, "sites": [["Cs", "2a", 0, 0, 0], ["O", "4i", 0.4097, 0, 0.412]], "relaxed_in": "r²SCAN", "starting_structure": "a calculated one from the Materials Project"}, "values": {"highest_mode_slope_cm-1_per_GPa": 5.7, "highest_mode_gruneisen_parameter": 0.09, "least_gruneisen_parameter_of_modes_from_50_cm-1": 0.09, "modes": [{"frequency_cm-1": 108, "symmetry": "Au", "allowed_in": "infrared", "gruneisen_parameter": 2.6, "slope_cm-1_per_GPa": 14.0, "kinetic_energy_and_motion": "O 81%, Cs 19%; shifts O₂ groups"}, {"frequency_cm-1": 133, "symmetry": "Bu", "allowed_in": "infrared", "gruneisen_parameter": 2.7, "slope_cm-1_per_GPa": 18.2, "kinetic_energy_and_motion": "O 81%, Cs 19%; shifts O₂ groups"}, {"frequency_cm-1": 141, "symmetry": "Bu", "allowed_in": "infrared", "gruneisen_parameter": 2.5, "slope_cm-1_per_GPa": 17.6, "kinetic_energy_and_motion": "O 81%, Cs 19%; shifts O₂ groups"}, {"frequency_cm-1": 152, "symmetry": "Bg", "allowed_in": "Raman", "gruneisen_parameter": 1.9, "slope_cm-1_per_GPa": 14.7, "kinetic_energy_and_motion": "O 100%; turns O₂ groups"}, {"frequency_cm-1": 178, "symmetry": "Ag", "allowed_in": "Raman", "gruneisen_parameter": 2.4, "slope_cm-1_per_GPa": 21.4, "kinetic_energy_and_motion": "O 100%; turns O₂ groups"}, {"frequency_cm-1": 1211, "symmetry": "Ag", "allowed_in": "Raman", "gruneisen_parameter": 0.09, "slope_cm-1_per_GPa": 5.7, "kinetic_energy_and_motion": "O 100%; stretches O–O"}], "bulk_modulus_GPa": 20, "percent_change_of_axes_for_1_percent_of_volume": {"a": 0.29, "b": 0.52, "c": 0.17}}, "ground_state": {"method": "r²SCAN", "program": "dft", "energy_above_hull_meV_per_atom": 0, "magnetic_order": "ferromagnetic", "kind_of_order_is_decided_in_this_method": false}, "notes_on_the_results": {"notes": ["Its harmonic spectrum, by frozen waves, has a mode of 38i cm⁻¹ at q = (0, 1/2, 0), so the crystal may distort at 0 K, and all of this is for the undistorted structure.", "The remaining notes are on the crystal's structure and ground state.", "The crystal's relaxation began in space group I4/mmm with 3 atoms in the primitive cell, and didn't keep that symmetry.", "The magnetic order is undecided, since an order that lay near or below parallel spins in rougher runs has no final run on this structure."]}, "run_times": {"this_property": ["r²SCAN relaxation in a fixed cell, 9 runs (6 atoms, 288 k-points, spin-polarised): from 11 s (1 step) to 17 s (4 steps) on 16 vCPUs (AMD EPYC), summing to 2.1 min.", "r²SCAN finite-difference Γ-point phonons with their ground state, 3 runs (6 atoms, 288 k-points, spin-polarised): 64 to 90 s each on 16 vCPUs (Intel Xeon), summing to 4.0 min.", "Together these used 97 vCPU-minutes."]}}